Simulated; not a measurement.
{"formula": "CaO", "space_group": "P6_3/mmc", "property": "elastic stiffness", "method": {"name": "r²SCAN, from the stresses under strains of about 1% with the atoms relaxed, at 0 K", "program": "dft", "known_error": "In our tests of r²SCAN on semiconductors and insulators without moments, the bulk modulus was typically 6% from the measured one (167 crystals), and the shear modulus 4%, mostly too high (57)."}, "notes": ["The constants are the independent ones, in Voigt's notation, with x along a and y in the plane of a and b.", "The first three moduli are a polycrystal's, as Hill's means of Reuss's and Voigt's bounds, and they give the sound speeds and the Debye temperature. The hydrostatic bulk modulus is a single crystal's, in the limit of zero pressure. The minimum conductivity is Cahill's estimate of what vibrations alone would carry in the same solid fully disordered, at high temperature, and isn't the crystal's.", "An elastically stable crystal can still have unstable vibrations.", "The remaining notes are on the crystal's structure and ground state.", "The gap in r²SCAN is typically 20 to 30% too narrow, by our tests."], "structure": {"cell": {"a": 3.358, "c": 45.159}, "sites": [["Ca", "2a", 0, 0, 0], ["Ca", "2c", "1/3", "2/3", 0.25], ["Ca", "4e", 0, 0, 0.1256], ["Ca", "4f", "1/3", "2/3", 0.0628], ["Ca", "4f", "1/3", "2/3", 0.6872], ["O", "4e", 0, 0, 0.218], ["O", "4f", "1/3", "2/3", 0.1564], ["O", "4f", "1/3", "2/3", 0.5308], ["O", "4f", "1/3", "2/3", 0.5948]], "relaxed_in": "r²SCAN", "starting_structure": "a guess, made by putting other elements into another crystal's structure, and relaxing or resizing it with learned potentials"}, "values": {"bulk_modulus_GPa": 115, "shear_modulus_GPa": 71.2, "young_modulus_GPa": 177, "poisson_ratio": 0.24, "elastically_stable": true, "elastic_constants_GPa": {"C11": 217, "C12": 67.1, "C13": 53.3, "C33": 256, "C44": 58.0}, "density_g_per_cm3": 3.38, "hydrostatic_bulk_modulus_GPa": 115, "bulk_modulus_bounds_GPa": [115, 115], "shear_modulus_bounds_GPa": [69.8, 72.5], "universal_anisotropy_index": 0.19, "bulk_over_shear_modulus": 1.62, "young_moduli_along_x_y_z_GPa": [190, 190, 236], "linear_compressibilities_along_x_y_z_per_TPa": [3.03, 3.03, 2.65], "longitudinal_sound_speed_km_per_s": 7.88, "transverse_sound_speed_km_per_s": 4.59, "mean_sound_speed_km_per_s": 5.09, "debye_temperature_K": 632, "minimum_lattice_thermal_conductivity_W_per_m_K": 1.7}, "measured": ["Measured on CaO (rock salt, Fm-3m): Debye temperature 673 K (298 K, from elastic constants, Hill average, pulse ultrasonics).", "Measured on CaO (Fm-3m): Debye temperature 671 K (300 K, from elastic constants).", "Measured on CaO (lime, Fm-3m): Debye temperature 654 K (from elastic constants).", "Measured on CaO (rock salt, Fm-3m): Poisson's ratio 0.218 (single crystal, 298 K, Hill average from single-crystal constants, ultrasonic pulse).", "Measured on CaO (Fm-3m): Poisson's ratio 0.23.", "Measured on CaO (rock salt, Fm-3m): Poisson's ratio 0.223 (273 K, Hill average of single-crystal constants, ultrasonic pulse).", "Measured on CaO (Fm-3m): Young's modulus 200 GPa (ceramic).", "Measured on CaO (Fm-3m): bulk modulus 111 GPa (300 K).", "Measured on CaO (rocksalt (B1), Fm-3m): bulk modulus 110 GPa (approximate value).", "Measured on CaO (lime, Fm-3m): bulk modulus 111 GPa (298 K, isothermal).", "Measured on CaO (Fm-3m): density 3.32 g/cm³ (theoretical density).", "Measured on CaO (Fm-3m): density 3.32 g/cm³ (293 K, approximate).", "Measured on CaO (cubic, Fm-3m): density 3.34 g/cm³ (298 K).", "Measured on CaO (lime, Fm-3m): longitudinal speed of sound 7.945 km/s (polycrystal, 298 K, 98% dense, ultrasonic interferometry).", "Measured on CaO (rock salt, Fm-3m): longitudinal speed of sound 8.155 km/s (298 K, Hill average of single-crystal constants, ultrasonic pulse).", "Measured on CaO (lime, Fm-3m): shear modulus 81.2 GPa (298 K).", "Measured on CaO (rock salt, Fm-3m): shear modulus 81.4 GPa (298 K, Hill average of single-crystal constants, ultrasonic pulse).", "Measured on CaO (rock salt, Fm-3m): transverse speed of sound 4.928 km/s (single crystal, 298 K, Hill average from single-crystal constants, ultrasonic pulse).", "Measured on CaO (rock salt, Fm-3m): transverse speed of sound 4.88 km/s (polycrystal).", "Measured on CaO (Fm-3m): transverse speed of sound 4.905 km/s (300 K, isotropic average from elastic moduli)."], "ground_state": {"method": "r²SCAN", "program": "dft", "energy_above_hull_meV_per_atom": 54, "magnetic_order": "none"}, "notes_on_the_results": {"notes": ["The remaining notes are on the crystal's structure and ground state.", "The crystal's relaxation began in space group Cmcm with 32 atoms in the primitive cell, and ended within 0.03 Å of the higher symmetry of space group P6_3/mmc.", "The crystal lies 54 meV per atom above another structure of this formula, a measured one (COD 9006712) in space group Fm-3m."]}, "run_times": {"this_property": ["r²SCAN relaxation in a fixed cell for the elastic constants, 7 runs (32 atoms, 75 k-points): from 17 s (1 step) to 42 s (4 steps) on 16 vCPUs (AMD EPYC), summing to 3.3 min."]}}